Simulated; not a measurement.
{"formula": "Ca2PdAu6", "space_group": "P-3m1", "property": "optical response and colour of a metal", "method": {"name": "r²SCAN", "program": "dft", "known_error": "In our tests on 21 metals, its reflectance near 633 nm missed the measured one by 4 percentage points in the median, but by 19 to 28 in copper, TiN and AuAl₂, and in an earlier test by 38 in VN."}, "notes": ["The spectrum is that of independent particles, without local fields or spin–orbit coupling. The free electrons' damping isn't calculated, but taken as 0.1 eV. The transitions between bands are smeared by 0.1 eV, and their lifetimes, which would smooth peaks and dips, are left out.", "A reflectance is a flat surface's at normal incidence, and the colour is that of its mirror reflection in daylight. They and ε are means over polarisations. The film is free-standing and has that mean ε, and the sunlight is AM1.5G. The sphere is far smaller than the wavelength, and a value for a range is a mean over photon energy.", "r²SCAN puts the filled d bands of Au too high, so any transitions from them begin too low, in a true metal by some tenths of an eV.", "The lowest plasmon is taken as the first energy at which ε₁ rises through zero with an ε₂ under 2, or under 5 if that zero is sharp."], "values": {"unscreened_plasma_energy_of_free_electrons_eV": 4.29, "polarisation_of_plasmon_and_onset": "none, as they are those of the mean ε", "lowest_plasmon_eV": null, "interband_onset_eV": null, "reflectance_percent": {"450 nm": 56, "550 nm": 58, "633 nm": 60, "650 nm": 61}, "permittivity_at_633_nm": {"ε1": -5.5, "ε2": 16}, "interband_ε2": {"0.5 eV": 94, "0.75 eV": 68, "1 eV": 33, "1.25 eV": 22, "1.5 eV": 24, "2 eV": 16, "3 eV": 7.5, "5 eV": 5.3}, "plasmonic_quality_−ε1/ε2_at_633_nm": 0.35, "colour_CIELAB": {"L*": 81, "a*": 0, "b*": 2, "C*": 2}, "sunlight_absorbed_by_an_opaque_piece_percent": 36, "daylight_through_a_10_nm_film_percent": 28, "width_of_hyperbolic_range_eV": 0.0, "absorption_of_a_small_sphere_in_water_um2_per_um3": {"400 to 700 nm": 22, "700 to 1350 nm": 5.6}, "mean_interband_ε2_from_800_to_2500_nm": 45}, "structure": {"cell": {"a": 5.639, "c": 6.638}, "sites": [["Ca", "2d", "1/3", "2/3", 0.1229], ["Pd", "1a", 0, 0, 0], ["Au", "6i", 0.1712, 0.8288, 0.6782]], "relaxed_in": "r²SCAN", "starting_structure": "a calculated one from the Alexandria database"}, "ground_state": {"method": "r²SCAN", "program": "dft", "energy_above_hull_meV_per_atom": 29, "magnetic_order": "none"}, "notes_on_the_results": {"notes": ["The mean ε₁ first rises through zero at 7.38 eV, but with an ε₂ of 2.8 that is too damped to count as a plasmon. With such a loss a zero counts only if its width is under a fifth of its energy, and this one's width is more than that energy. The mean ε has no plasmon up to 24 eV.", "Up to 8 eV, the mean ε₂ of the transitions between bands has a local peak of 94 at 0.5 eV. It is already over 1 at 0.3 eV, the lowest energy that is looked at, so no onset is given.", "At 633 nm, by axis, ε is −9.1 + 14i across c and 1.8 + 19i along c. Depending on the polarisation, it reflects 64% across c and 52% along c, a contrast of 12 points.", "The absorption of a small sphere of it in water has no strong, clear peak between 0.5 and 5 eV, but rises to 77 μm² per μm³ by 5 eV. The sphere's plasmon needs ε₁ near −3.5 and a small ε₂.", "From 3.70 eV to 4.83 eV, ε₁ is negative for one polarisation and positive for another, and that is the widest of several such stretches. But to count as hyperbolic it has to be larger in size than ε₂ in both, and no such range is 0.05 eV wide. Within that stretch it comes nearest at 4.56 eV, where ε is −1.1 + 4.9i across c and 1.3 + 6.0i along c."]}, "run_times": {"this_property": ["r²SCAN single point with independent-particle optics (9 atoms, 448 k-points, 145 bands, k·p interpolation between the k-points): 94 s on 4 vCPUs (AMD EPYC)."]}}